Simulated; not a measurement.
{"formula": "ZrFeZn2", "space_group": "Cmcm", "property": "magnetocrystalline anisotropy and orbital moments", "method": {"name": "r²SCAN with spin–orbit coupling, in the projected form, by second variation, summed by tetrahedra", "program": "dft", "known_error": "On 20 ferromagnetic metals in our tests, given their measured structures and orders, it had the measured easy direction for 16 and the anisotropy constant within a factor of two for 10, but another order can reverse its sign. r²SCAN has no unique form for spins that can tilt. On 60 random magnets with small cells, in the DFT code but with smearing, older PAW data and coarser k-meshes, the spin–orbit part in its multicollinear form, which we trust less, differed from the projected form's by a median of 21%, and had the other sign for 6. In the projected form, second variation came within 10% of self-consistent runs for 56 of the 58 of those that had both."}, "notes": ["These values belong to the calculated collinear order, which may well not be the real one, and another order would have others.", "The anisotropy is for 0 K, and includes the dipolar energy. We haven't tested the orbital moments against measurements.", "The remaining notes are on the crystal's structure and ground state.", "r²SCAN puts the magnetic metals Cr, Fe and Co too low in energy beside many of their compounds, so one that has been made can seem unstable, most of all where that element is among its competing phases.", "r²SCAN can give a metal moments that are too large, or that the real one lacks, and can choose the wrong order."], "caution": "Some of these results are doubtful; see the notes after them.", "values": {"anisotropy_constant_MJ_per_m3": 0.017, "anisotropy_energy_meV_per_magnetic_atom": 0.0067, "hard_axis": "a", "direction_is_clear_of_the_k_point_error": false, "orbital_moments_μB": {"spins along c": {"Zr": -0.003, "Fe": 0.06}, "spins along b": {"Zr": -0.015, "Fe": 0.056}}}, "structure": {"cell": {"a": 4.263, "b": 9.43, "c": 6.259}, "sites": [["Zr", "4c", 0, 0.0899, 0.25], ["Fe", "4c", 0, 0.7948, 0.25], ["Zn", "8f", 0, 0.3749, 0.0558]], "relaxed_in": "r²SCAN", "starting_structure": "a guess, made by putting other elements into a known structure and scaling its cell"}, "ground_state": {"method": "r²SCAN", "program": "dft", "energy_above_hull_meV_per_atom": 180, "magnetic_order": "antiferromagnetic"}, "notes_on_the_results": {"notes": ["In the calculated order, spins are parallel out to 4.26 Å, and opposed in all of the Fe–Fe pairs at 4.98 Å and in all at 5.17 Å. The real crystal's pattern can be another.", "Spin–orbit coupling is added to the collinear state by second variation. In r²SCAN the spin moments within atomic spheres are Zr ±0.12, Fe ±2.67 μB.", "The easiest direction comes out as c. Spins along b cost 0.0067 meV per magnetic atom more, and along a, the hardest, 0.2378. The barrier between the first two is K = 0.017 MJ/m³, to within about 0.017 from the k-points and how they are summed. K is too near its error, so which direction is easier isn't settled.", "In meV per magnetic atom, the energy along b less that along c is made of −0.042 from spin–orbit coupling in second variation with smearing, +0.013 from removing the smearing and +0.036 from the dipolar fields between the atoms (without a sample's shape). Half the change in each element's spin–orbit energy is Zr −0.111, Fe +0.039, Zn +0.028. That splits what two elements cause together equally between them, and would add up to the first part if second order were exact.", "Orbital moments are means over a site's atoms, projected on orthogonalised (Löwdin) atomic orbitals, in second variation, and positive where parallel to the atom's spin.", "The elements' parts nearly cancel, so second variation may be far off a self-consistent result.", "The dipolar part is summed over the spin density of the run without spin–orbit coupling. It leaves out each atom's field on itself, taking an atom to be all the points that lie nearest to it. With touching spheres as the atoms, it would be +0.0379 meV per magnetic atom, in place of +0.0357.", "In its projected form, r²SCAN sees the spin density only along the direction that is being tested, so a tilt of the spins away from that direction has no exchange field.", "The finest k-mesh has 1,152 points. The directions' energies are summed on it by tetrahedra, which have no smearing but converge more slowly with the k-mesh. The density, the spin and orbital moments and the elements' shares have a Gaussian smearing of 0.1 eV. The PAW data and the cutoff, of 561 eV, are the defaults of the DFT code.", "The remaining notes are on the crystal's structure and ground state.", "The crystal's relaxation moved far from the starting structure."]}, "run_times": {"this_property": ["r²SCAN single point (16 atoms, 144 k-points, spin-polarised): 16 s on 8 vCPUs (Intel Xeon).", "NumPy and SciPy, dipolar sum over the spin density: 4 s on 8 vCPUs (Intel Xeon).", "r²SCAN single point with force-theorem magnetic anisotropy, continued from the converged state (16 atoms, 144 k-points, 1,152-point k-mesh for the non-self-consistent bands, spin-polarised): 3.1 min on 8 vCPUs (Intel Xeon).", "Together these used 28 vCPU-minutes."]}}